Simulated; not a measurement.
{"fragment": "Ir(Me-amd)(CO)2", "formula": "IrC6H9N2O2", "covered_by": "CN*, 10 in the cell, or 6.2 a nm²", "abbreviations": {"Me-amd": "N,N'-dimethylacetamidinate, C4H9N2"}, "face": "Ir(111)", "about": "Part of a network of reactions for the thermal atomic layer deposition of Ir on itself. The slab was cut from the crystal at rev-vdW-DF2's lattice (a = 3.859 Å), and is 11.1 Å thick, with its lowest 67% of atoms held. In rev-vdW-DF2's tests of this slab with Cl, CO and an adatom, a finer k-mesh than the energies' moved an energy of adsorption by up to 0.02 eV (1.0%), a wider cell (where the site was the same) by 0.05 eV (2.3%), and more held layers by 0.06 eV (2.9%), where the percentages are of those energies' mean size.", "method": "Plane-wave PAW DFT in our DFT code. rev-vdW-DF2 made the structures and vibrations, from starts that learned potentials proposed, and r²SCAN+rVV10, optB88-vdW and RPBE are single points on those structures. optB88-vdW is close kin to rev-vdW-DF2, so their agreement shows little. RPBE has no dispersion, so it binds large fragments too weakly, to the slab and to each other. A star marks what is adsorbed. Energies are electronic, with no zero-point energy unless they say so. PET-MAD ran with D3 dispersion. The slab is Ir150, with its lowest 100 atoms held, in a cell of 1.61 nm² by 32.5 Å, with a dipole correction. Its k-mesh is 2×2 shifted for structures and 3×3 shifted for energies, which are extrapolated from a Gaussian smearing of 0.2 eV. Each energy had a search for lower electronic states. rev-vdW-DF2's also tested for a magnet, and the other methods have spin only where it found one. In a bond or a structure the slab's atoms are marked (s) and the layer's (l), and z is from the slab's highest atom under the layer alone. Atoms count as bonded within 1.22 times the sum of their covalent radii plus 0.1 Å, and hollows of different stacking aren't told apart. Wavenumbers are with the slab held still, so by the reduced mass the stretch of a bond to one of its atoms is too low, by up to about half where that atom is much the lighter. The layer is held still too, so the stretch of a heavy atom's bond to one of its light atoms can be several times too low. The layer's copies are spectators, and whatever the equation names is added to them. Every structure has that same count, which stay whole on the slab but are arranged anew, and its energy is taken against the layer alone, as its own search arranged it, which needn't be the lowest way. What is added can squeeze the spectators into the rest of a small cell, which can cost more than on a wide face at this coverage. Only a metal atom that is added, bare or in a complex, may bond to spectators, and not if one of its ligands is their like. Any other bond to one counts as another species, and so as another step. Whether such a layer would form, or last at a process's temperature, isn't tested here.", "the_layer_alone_in_rev-vdW-DF2": {"copies_by_their_bonds": {"C to 2 Ir; N to 1 Ir": 10}}, "known_errors": ["Against 9 binding energies of H, O and small molecules on Ru, Rh and Ir, derived from measurements, the mean absolute error was 0.33 eV (29% of the mean size) in rev-vdW-DF2, 0.49 (43%) in r²SCAN+rVV10, 0.33 (29%) in optB88-vdW and 0.29 (25%) in RPBE. In rev-vdW-DF2, all of them were too strong. RPBE's error is mostly that of NH₃ and two alkanes, which it binds too weakly or not at all. In rev-vdW-DF2, 7 differences between them of over 0.2 eV (0.61 on average) were 25% off, and 100% had the right sign. So rev-vdW-DF2 missed our pass mark (0.2 eV and 25%, with differences under 50% off and 85% right in sign). Trends between faces are barely tested. No measured case had a halogen, a precursor or a large ligand, or was on Mo or a compound.", "In all 26 whole reactions that were checked against tabulated enthalpies (of metal halides, carbonyls and RuO₄), all four methods put the way from the gaseous precursor to the film too far uphill, by a mean 1.6 to 1.9 eV a molecule (47% to 57% of the mean size). Their spread doesn't show this error, and how it's shared among the steps is unknown.", "That check is of clean faces. Among spectators only two values were checked, water's binding among O on Ru and CO's barrier to burning among O on Rh (with 0.44 of a layer, against the measured 0.5), and the mean absolute error was 0.18 eV (20% of the mean size) in rev-vdW-DF2, 0.33 (37%) in r²SCAN+rVV10, 0.18 (21%) in optB88-vdW and 0.27 (30%) in RPBE. These are too few for a pass.", "A lower arrangement may exist. A fragment that is no step's reactant has seldom had such a start.", "Of 161 random states and tops on covered faces, a search twice as long from another seed found one lower by over 0.1 eV for 29 (18%), by 1.12 eV at most, and only a higher one for 25. It found one for 1 of the 2 that had none.", "In 14 random cases with no spin in the narrower cells, VASP's r²SCAN+rVV10 gave the saddles' heights over their two ends within 0.008 eV of this program's on average (1.0% of their mean size), and 0.04 eV at worst."], "search": "The learned potential PET-MAD relaxed 56 starts, and then 48 changes to the lowest. The starts brought the free molecule down onto the layer or into a hole in it, or took its poses from the clean face, so a lower form may lie behind a barrier. Another learned potential relaxed the lowest again. DFT relaxed 5 of the proposed structures.", "reaction": "Ir(Me-amd)(CO)2(g) → Ir(Me-amd)(CO)2*", "its_energy_eV": {"covered": {"rev-vdW-DF2": -3.73, "r²SCAN+rVV10": -3.69, "optB88-vdW": -4.2, "RPBE": -3.01, "range": "1.19 eV, 33% of their mean size (0.51 eV without RPBE)", "signs": "agree"}, "clean": {"rev-vdW-DF2": -3.39, "r²SCAN+rVV10": -3.96, "optB88-vdW": -3.36, "RPBE": -1.46}}, "rise_from_the_clean_face_eV": {"rev-vdW-DF2": -0.34, "r²SCAN+rVV10": 0.26, "optB88-vdW": -0.84, "RPBE": -1.55, "range": "1.81 eV, 242% of their mean size (1.10 eV without RPBE)", "signs": "differ"}, "entrance": "PET-MAD pressed the molecule through the layer onto the slab and lifted it off in several ways, and DFT relaxed only the highest point of the lowest one or two, with the height of its centre held and springs that keep its bonds from stretching far, which can raise it. A point whose layer then moved by over 0.8 Å is passed over, so the easiest way in may be lower. It lay 3.5 Å from the slab, and at -1.23 eV against the free molecule in rev-vdW-DF2. So no clear barrier over the gas was seen, but the potential may hide one further in.", "in_rev-vdW-DF2": {"bonded": "it lies clear of the slab; Ir to a spectator's N (×2)", "bonded_on_the_clean_face": "Ir to 3 Ir; C to 1 Ir (×2)", "bonds_to_the_slab_Å": "none, and the nearest contact is 3.37 Å", "own_bonds_Å": {"Ir1–N6": 2.07, "C2–N6": 1.45, "N6–C7": 1.35, "C7–C8": 1.48, "Ir1–N12": 2.07, "C7–N12": 1.33, "N12–C13": 1.44, "Ir1–C17": 1.93, "C17–O18": 1.14, "Ir1–C19": 1.88, "C19–O20": 1.14}, "bader_charge_e": 1.4, "bader_charges_e": {"Ir1": 1.37, "C2": 0.35, "N6": -1.05, "C7": 1.01, "C8": 0.01, "N12": -1.12, "C13": 0.34, "C17": 1.07, "O18": -1.05, "C19": 1.06, "O20": -1.06}, "work_function_eV": {"the_layer_alone": 7.04, "with_it": 5.42}, "wavenumbers_cm-1": "30 62 63 74 76 81 84 101 115 129 142 151 159 165 233 246 256 295 338 398 430 480 494 509 554 565 569 587 607 798 929 1013 1053 1079 1098 1125 1141 1218 1356 1376 1391 1407 1418 1427 1429 1442 1446 1482 1555 2075 2116 2877 2923 2938 2994 2997 3015 3025 3051 3059", "to_the_nearest_spectators_Å": ["Ir1–N(l) 2.03", "Ir1–N(l) 2.05", "H14–N(l) 2.30"], "structure_Å": "Ir1 0.00 0.00 4.48; C2 -2.11 1.91 5.84; H3 -3.00 1.89 6.49; H4 -1.37 2.56 6.32; H5 -2.40 2.36 4.87; N6 -1.57 0.57 5.70; C7 -2.32 -0.50 5.35; C8 -3.79 -0.62 5.53; H9 -4.11 -1.66 5.50; H10 -4.29 -0.09 4.70; H11 -4.11 -0.16 6.48; N12 -1.52 -1.37 4.76; C13 -1.88 -2.57 4.04; H14 -1.11 -3.34 4.17; H15 -2.86 -2.95 4.36; H16 -1.96 -2.35 2.95; C17 1.12 1.57 4.35; O18 1.72 2.54 4.29; C19 1.01 -0.74 5.89; O20 1.60 -1.22 6.74; N(l) -1.20 0.67 2.98; N(l) 1.11 -0.93 3.03; N(l) 0.67 -4.36 3.13"}, "notes": ["Ir(Me-amd)(CO)2* is bound differently on the clean face (Ir to 3 Ir; C to 1 Ir (×2)), so the two faces' values are of unlike states."], "run_times": ["a search for a fragment's layers with the learned potential PET-MAD (208 atoms): 9,002 s on 16 vCPUs (Intel Xeon).", "anneals by molecular dynamics, and relaxations with a learned potential, and not DFT (170 atoms): 122 s on one shared H100.", "relaxations with a learned potential, and not DFT, 2 runs (170 to 190 atoms): 2 s each on one shared H100.", "rev-vdW-DF2 relaxation of a slab in our DFT code, 10 runs (170 to 190 atoms): 322 to 3,604 s each on 16 vCPUs (AMD EPYC, Intel Xeon).", "a run of our DFT code that needed more memory, 4 runs (170 to 190 atoms): 252 to 374 s each on 16 vCPUs (AMD EPYC, Intel Xeon).", "rev-vdW-DF2 single point on a slab in our DFT code, with a search for lower electronic states, 4 runs (170 to 190 atoms): 1,349 to 2,747 s each on 32 vCPUs (AMD EPYC, Intel Xeon).", "a search for a fragment's poses with the learned potential PET-MAD (170 atoms): 3,272 s on 16 vCPUs (AMD EPYC).", "a search for a fragment's poses among spectators with the learned potential PET-MAD (190 atoms): 3,400 s on 16 vCPUs (Intel Xeon).", "r²SCAN+rVV10 single point on a slab in our DFT code, with a search for lower electronic states, 3 runs (170 to 190 atoms): 858 to 1,390 s each on 16 vCPUs (AMD EPYC, Intel Xeon).", "optB88-vdW single point on a slab in our DFT code, with a search for lower electronic states, 3 runs (170 to 190 atoms): 276 to 1,027 s each on 16 vCPUs (AMD EPYC, Intel Xeon).", "RPBE single point on a slab in our DFT code, with a search for lower electronic states, 3 runs (170 to 190 atoms): 267 to 586 s each on 16 vCPUs (AMD EPYC, Intel Xeon).", "rev-vdW-DF2 single point on a slab in our DFT code, with a search for lower electronic states, 2 runs (170 atoms): 99 to 104 s each on 16 vCPUs (AMD EPYC, Intel Xeon).", "a run of our DFT code that needed more memory (190 atoms): 989 s on 32 vCPUs (AMD EPYC).", "rev-vdW-DF2 single point on a slab in our DFT code, with a search for lower electronic states (190 atoms): 2,325 s on 60 vCPUs (Intel Xeon).", "rev-vdW-DF2 force constants of an adsorbate by finite differences in our DFT code, 4 runs (190 atoms): 2,143 to 6,681 s each on 16 vCPUs (AMD EPYC, Intel Xeon).", "rev-vdW-DF2 relaxation with a molecule's height held in our DFT code, with the learned potential PET-MAD choosing the steps (190 atoms): 2,315 s on 16 vCPUs (Intel Xeon).", "r²SCAN+rVV10 single point on a slab in our DFT code, with a search for lower electronic states (190 atoms): 1,246 s on 32 vCPUs (AMD EPYC).", "optB88-vdW single point on a slab in our DFT code, with a search for lower electronic states (190 atoms): 824 s on 32 vCPUs (AMD EPYC).", "RPBE single point on a slab in our DFT code, with a search for lower electronic states (190 atoms): 590 s on 32 vCPUs (AMD EPYC)."]}